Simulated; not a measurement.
{"subject": "A step of wet etching: the Ge–Si bond of Ge(SiH₃)(OH)₂–SiH₃, attacked in water by water, with 4 further water molecules", "context": "The cluster is a free molecule that stands for one site of SiGe, with no lattice to hold it. The etchant is met in rinses and every aqueous bath. Clusters and etchants are crossed systematically, so this needn't be a workable etch, and one step's rate isn't a film's etch rate.", "cluster_smiles": "[OH][Ge:1]([OH])([SiH3])[SiH3:2]", "etchant_smiles": "[OH2:3]", "numbered_atoms": "1 is the centre, 2 leaves it, and 3 or an atom like it attacks. Protons on N, O, S and halogens are free to move, so the names are of the starting forms.", "total_charge": 0, "method": {"search": "A learned potential (OrbMol-v2), with a correction for the solvent that we fitted to DFT, searched at random for the complexes, intermediates and saddles, with protons passing directly or by way of the other molecules. It kept only paths on which the named etchant breaks the named bond, though a water may bind the centre too, and which leave the cluster's other bonds whole. So an attack by another of the molecules, on another bond or on a capping group may be faster. Most of that search ran on a quicker network that we taught to copy the potential, which then refined the lowest. All structures are closed shells, so no path by way of radicals, or of the solid's own electrons and holes, was searched.", "structures_and_vibrations": "B3LYP-D4 in PySCF, in a C-PCM continuum of water with SMD's radii (but at least 2 Å for metals), then converged the lowest candidates, followed each saddle downhill to both its ends by relaxations in short steps, and gave the vibrations, by differences of its forces. Its basis is def2-SVP on H to F, and def2-TZVP on heavier atoms without the main groups' f functions, with diffuse functions on N, chalcogens and halogens. Every structure, vibration and energy here is from DFT or beyond. ", "energies": "Final energies are single points by PySCF, in the def2-TZVPD basis with density fitting, in SMD's continuum of water at 25 °C, with SMD18's radii for Br and I and at least 2 Å for each metal. Elements past Kr have def2's scalar-relativistic core potentials, and there is no other relativity, no spin–orbit coupling and no counterpoise correction. The second continuum is C-PCM, with 1.2 times the van der Waals radii (1.32 Å for H, and at least 2.4 Å for metals) and no surface tensions. The values in a vacuum are on the same structures. There most ions with two or more negative charges don't bind their last electrons, which only the basis holds in. CCSD(T) is a composite estimate of its basis limit in a vacuum, with ωB97M-V's solvation energy added: Hartree–Fock in quadruple zeta, MP2's correlation extrapolated from triple and quadruple zeta (both by PySCF), and Psi4's DLPNO-CCSD(T) less its local MP2 in triple zeta, with its normal cut-offs, but for a tight one on pairs and looser ones on triples. The bases are jun-cc-pV(n+d)Z for H, B to F and Al to Cl, cc-pwCVnZ for the d block, and aug-cc-pwCVnZ less its highest diffuse shell for the heavier p block, with core potentials from Cu on. The d block's outer cores and the heavier p block's d shells are correlated, and other cores are frozen. On 14 small reactions of ours, the local approximation was 0.014 eV (0.6% of their mean size) from canonical CCSD(T) on average, and at most 0.04 eV (3%), and bound every complex a little too weakly.", "charges_and_bond_orders": "Charges, Wiberg's bond orders (both in intrinsic atomic orbitals) and frontier levels are ωB97M-V's in SMD. Atoms are numbered by their lines in that point's own structure, and angles are in degrees.", "free_energies": "A free energy adds to each method's energy the zero-point and thermal terms of a rigid rotor and harmonic oscillator, with Grimme's free-rotor entropy for soft modes, at 1 mol/L. Each state is the lowest arrangement that was found for it, with no symmetry number or entropy of conformers, so values are for one bond. Changes of conformer and of hydrogen bonds, the moves of protons away from an intermediate's centre or within the reactants' and products' complexes, and a metal's uptake of water are all taken to be fast.", "barriers_and_rates": "The barrier is the largest rise in free energy along the path, from the separate reactants, their complex, or any intermediate that is reached before that rise's top. B3LYP-D4, with estimated thermal terms, judges which minima off the path are so reached. But where such a minimum seemed deep enough to raise the barrier, and its way in lay within about 30 kJ/mol of that top, ωB97M-V at 25 °C settles it for all methods. Every method's barrier is along the path that is lowest by ωB97M-V, which needn't be its own lowest. Rates are Eyring's, with no tunnelling or recrossing. The continuum is that of pure water at 25 °C at every temperature, which is a rough stand-in for a hot or concentrated bath, and its own entropy is counted in the energy. Bringing molecules together costs a gas's entropy here, so a barrier from the separate reactants probably grows too fast with temperature, by roughly 15 kJ/mol in 100 K, and these rates give no reliable activation energy."}, "known_errors": "These calculations missed their check against measurements, in every method. On 31 measured rates of molecules in water, ωB97M-V's barriers are 13 kJ/mol (17%) off on average, which is over a hundredfold in rate. It orders 49 of 53 clearly different pairs of molecules' rates rightly, but its differences are about as far off as the measured ones are large. Against 19 etch rates of Si, Ge and their compounds, each taken as one site's barrier, it's 27 kJ/mol (30%) off, and orders only 16 of 21 clear pairs rightly, so it doesn't predict selectivities. Its 22 activation energies are 30 kJ/mol (51%) too low on average. No molecule tested an oxidation, fluoride's attack on Si, or any bond of Si or Ge but Si–O, and nothing tested HfO₂, ZrO₂, a low-k film or any III–V compound but AlN. For bonds of Ge, ωB97M-V rightly makes SiGe slower than Si in TMAH, but with a barrier 40 kJ/mol (46%) too high. That of Ge in H₂O₂ is 57 (83%) too high, which wrongly makes it slower than Si there, though it really etches far faster. In our own tests, three new searches in place of the one, with an earlier and less thorough way of following them up, moved 102 barriers by 4 kJ/mol (6%) on average, 13 of them by over 10, and by at most 26. Converging and vibrating the structures again in a triple-zeta basis on every atom moved 21 smaller cases' barriers by 1.2 kJ/mol (1.4%) on average, and by at most 4. The forces leave out the grid's response. Adding it, on a finer grid, moved 34 structures' free energies by 0.3 kJ/mol on average (0.4% of a typical barrier), and by at most 3.", "separate_reactants": {"about": "The zero of every level is the cluster alone at 1 mol/L, and the etchant together with its waters at 11.1 mol/L, which is pure water's 55.3 shared among such clusters, each in the continuum.", "cluster": {"centre": "Ge2", "centre's_charge": 0.85, "centre's_neighbours": [{"atoms": "Ge2–Si5", "group": "SiH₃, which leaves", "length_ang": 2.409, "bond_order": 0.93, "charge": 0.41}, {"atoms": "Ge2–O1", "group": "OH", "length_ang": 1.83, "bond_order": 0.74, "charge": -0.89, "hydrogen_bonds_accepted": 0, "angle_from_the_leaving_atom": 109}, {"atoms": "Ge2–O3", "group": "OH", "length_ang": 1.83, "bond_order": 0.74, "charge": -0.89, "hydrogen_bonds_accepted": 0, "angle_from_the_leaving_atom": 110}, {"atoms": "Ge2–Si4", "group": "SiH₃", "length_ang": 2.398, "bond_order": 0.96, "charge": 0.44, "angle_from_the_leaving_atom": 123}], "highest_filled_eV": -9.511, "lowest_empty_eV": 0.824}, "etchant_with_its_waters": {"molecules": "5 H₂O", "highest_filled_eV": -11.423, "imaginary_modes_counted_as_real_per_cm": ["6i"]}}, "mechanism": "associative: the centre takes a new group, and the bond breaks afterwards", "lowest_path_found": [{"point": "the reactants' complex", "molecules": "GeSi₂H₈O₂ + 5 H₂O", "free_energy_at_25_C_kJ_per_mol": {"ωB97M-V": 15.3, "PBE0-D3(BJ)": 12.2, "r²SCAN-D4": 9.3, "LC-ωPBE-D3(BJ)": 17.1, "ωB97M-V in C-PCM": 16.6}, "energy_without_thermal_terms_by_ωB97M-V_kJ_per_mol": -48.8, "centre": "Ge2", "centre's_charge": 0.82, "centre's_neighbours": [{"atoms": "Ge2–Si5", "group": "SiH₃, which leaves", "length_ang": 2.403, "bond_order": 0.95, "charge": 0.43}, {"atoms": "Ge2–O1", "group": "OH", "length_ang": 1.831, "bond_order": 0.74, "charge": -0.85, "hydrogen_bonds_accepted": 1, "angle_from_the_leaving_atom": 110}, {"atoms": "Ge2–O3", "group": "OH", "length_ang": 1.831, "bond_order": 0.74, "charge": -0.85, "hydrogen_bonds_accepted": 1, "angle_from_the_leaving_atom": 103}, {"atoms": "Ge2–Si4", "group": "SiH₃", "length_ang": 2.403, "bond_order": 0.95, "charge": 0.43, "angle_from_the_leaving_atom": 124}]}, {"point": "saddle 1", "what": "Between the two ends of its descents, Ge2–O7 forms, H23 moves from O7 to O8 and H26 moves from O8 to O9.", "unstable_mode_per_cm": "804i", "that_mode_mostly_changes": ["O8–H26", "O9–H26"], "free_energy_at_25_C_kJ_per_mol": {"ωB97M-V": 88.8, "PBE0-D3(BJ)": 79.4, "r²SCAN-D4": 65.8, "LC-ωPBE-D3(BJ)": 88.0, "ωB97M-V in C-PCM": 90.0}, "energy_without_thermal_terms_by_ωB97M-V_kJ_per_mol": 32.7, "note": "By ωB97M-V, with the thermal terms, it lies under a neighbouring minimum, and so is no barrier from that side.", "centre": "Ge2", "centre's_charge": 0.85, "centre's_neighbours": [{"atoms": "Ge2–Si5", "group": "SiH₃, which leaves", "length_ang": 2.401, "bond_order": 0.94, "charge": 0.4}, {"atoms": "Ge2–O1", "group": "OH", "length_ang": 1.87, "bond_order": 0.65, "charge": -0.83, "hydrogen_bonds_accepted": 1, "angle_from_the_leaving_atom": 121}, {"atoms": "Ge2–O3", "group": "OH", "length_ang": 1.982, "bond_order": 0.51, "charge": -0.9, "hydrogen_bonds_accepted": 1, "angle_from_the_leaving_atom": 92}, {"atoms": "Ge2–Si4", "group": "SiH₃", "length_ang": 2.4, "bond_order": 0.94, "charge": 0.4, "angle_from_the_leaving_atom": 125}, {"atoms": "Ge2–O7", "group": "OH", "length_ang": 2.083, "bond_order": 0.41, "charge": -0.86, "hydrogen_bonds_accepted": 1, "angle_from_the_leaving_atom": 86}], "other_changing_bonds": [{"atoms": "O7–H23", "length_ang": 1.391, "bond_order": 0.29}, {"atoms": "O8–H23", "length_ang": 1.086, "bond_order": 0.56}, {"atoms": "O8–H26", "length_ang": 1.226, "bond_order": 0.41}, {"atoms": "O9–H26", "length_ang": 1.193, "bond_order": 0.44}]}, {"point": "intermediate 1", "what": "an adduct", "molecules": "GeSi₂H₉O₃⁻ + H₃O⁺ + 3 H₂O", "free_energy_at_25_C_kJ_per_mol": {"ωB97M-V": 90.3, "PBE0-D3(BJ)": 82.5, "r²SCAN-D4": 71.3, "LC-ωPBE-D3(BJ)": 90.8, "ωB97M-V in C-PCM": 94.0}, "energy_without_thermal_terms_by_ωB97M-V_kJ_per_mol": 24.2, "centre": "Ge2", "centre's_charge": 0.85, "centre's_neighbours": [{"atoms": "Ge2–Si5", "group": "SiH₃, which leaves", "length_ang": 2.401, "bond_order": 0.93, "charge": 0.4}, {"atoms": "Ge2–O1", "group": "OH", "length_ang": 1.885, "bond_order": 0.62, "charge": -0.81, "hydrogen_bonds_accepted": 1, "angle_from_the_leaving_atom": 120}, {"atoms": "Ge2–O3", "group": "OH", "length_ang": 2.012, "bond_order": 0.48, "charge": -0.9, "hydrogen_bonds_accepted": 1, "angle_from_the_leaving_atom": 91}, {"atoms": "Ge2–Si4", "group": "SiH₃", "length_ang": 2.401, "bond_order": 0.94, "charge": 0.4, "angle_from_the_leaving_atom": 126}, {"atoms": "Ge2–O7", "group": "OH", "length_ang": 2.01, "bond_order": 0.48, "charge": -0.9, "hydrogen_bonds_accepted": 1, "angle_from_the_leaving_atom": 87}]}, {"point": "saddle 2", "what": "Between the two ends of its descents, Ge2–Si5 breaks.", "unstable_mode_per_cm": "55i", "that_mode_mostly_changes": ["Ge2–Si5"], "free_energy_at_25_C_kJ_per_mol": {"ωB97M-V": 153.4, "PBE0-D3(BJ)": 144.8, "r²SCAN-D4": 140.2, "LC-ωPBE-D3(BJ)": 163.3, "ωB97M-V in C-PCM": 156.7}, "energy_without_thermal_terms_by_ωB97M-V_kJ_per_mol": 95.9, "centre": "Ge2", "centre's_charge": 1.3, "centre's_neighbours": [{"atoms": "Ge2–Si5", "group": "SiH₃, which leaves", "length_ang": 3.594, "bond_order": 0.09, "charge": -0.29}, {"atoms": "Ge2–O1", "group": "OH", "length_ang": 1.808, "bond_order": 0.73, "charge": -0.84, "hydrogen_bonds_accepted": 1, "angle_from_the_leaving_atom": 68}, {"atoms": "Ge2–O3", "group": "OH", "length_ang": 1.812, "bond_order": 0.73, "charge": -0.83, "hydrogen_bonds_accepted": 1, "angle_from_the_leaving_atom": 166}, {"atoms": "Ge2–Si4", "group": "SiH₃", "length_ang": 2.39, "bond_order": 0.91, "charge": 0.42, "angle_from_the_leaving_atom": 73}, {"atoms": "Ge2–O9", "group": "OH", "length_ang": 1.819, "bond_order": 0.7, "charge": -0.84, "hydrogen_bonds_accepted": 1, "angle_from_the_leaving_atom": 86}]}, {"point": "intermediate 2", "what": "an intermediate with the bond broken and a new group on the centre", "molecules": "GeSiH₆O₃ + SiH₃⁻ + H₃O⁺ + 3 H₂O", "free_energy_at_25_C_kJ_per_mol": {"ωB97M-V": 149.4, "PBE0-D3(BJ)": 140.8, "r²SCAN-D4": 134.3, "LC-ωPBE-D3(BJ)": 160.2, "ωB97M-V in C-PCM": 158.8}, "energy_without_thermal_terms_by_ωB97M-V_kJ_per_mol": 93.5, "centre": "Ge2", "centre's_charge": 1.31, "centre's_neighbours": [{"atoms": "Ge2–Si5", "group": "SiH₃, which leaves", "length_ang": 4.082, "bond_order": 0, "charge": -0.25}, {"atoms": "Ge2–O1", "group": "OH", "length_ang": 1.811, "bond_order": 0.74, "charge": -0.83, "hydrogen_bonds_accepted": 1, "angle_from_the_leaving_atom": 148}, {"atoms": "Ge2–O3", "group": "OH", "length_ang": 1.817, "bond_order": 0.71, "charge": -0.84, "hydrogen_bonds_accepted": 1, "angle_from_the_leaving_atom": 91}, {"atoms": "Ge2–Si4", "group": "SiH₃", "length_ang": 2.397, "bond_order": 0.91, "charge": 0.43, "angle_from_the_leaving_atom": 78}, {"atoms": "Ge2–O7", "group": "OH", "length_ang": 1.795, "bond_order": 0.76, "charge": -0.83, "hydrogen_bonds_accepted": 1, "angle_from_the_leaving_atom": 50}]}, {"point": "saddle 3", "what": "Between the two ends of its descents, H22 moves from O7 to Si5.", "unstable_mode_per_cm": "1057i", "that_mode_mostly_changes": ["O7–H22", "Si5–H22"], "free_energy_at_25_C_kJ_per_mol": {"ωB97M-V": 157.3, "PBE0-D3(BJ)": 142.0, "r²SCAN-D4": 128.4, "LC-ωPBE-D3(BJ)": 163.7, "ωB97M-V in C-PCM": 162.9}, "energy_without_thermal_terms_by_ωB97M-V_kJ_per_mol": 112.7, "centre": "Ge2", "centre's_charge": 1.32, "centre's_neighbours": [{"atoms": "Ge2–Si5", "group": "SiH₃, which leaves", "length_ang": 4.252, "bond_order": 0, "charge": -0.04}, {"atoms": "Ge2–O1", "group": "OH", "length_ang": 1.819, "bond_order": 0.7, "charge": -0.84, "hydrogen_bonds_accepted": 1, "angle_from_the_leaving_atom": 72}, {"atoms": "Ge2–O3", "group": "OH", "length_ang": 1.827, "bond_order": 0.7, "charge": -0.84, "hydrogen_bonds_accepted": 1, "angle_from_the_leaving_atom": 135}, {"atoms": "Ge2–Si4", "group": "SiH₃", "length_ang": 2.4, "bond_order": 0.91, "charge": 0.41, "angle_from_the_leaving_atom": 112}, {"atoms": "Ge2–O7", "group": "OH", "length_ang": 1.764, "bond_order": 0.85, "charge": -0.91, "hydrogen_bonds_accepted": 1, "angle_from_the_leaving_atom": 38}], "other_changing_bonds": [{"atoms": "Si5–H22", "length_ang": 1.879, "bond_order": 0.5}, {"atoms": "O7–H22", "length_ang": 1.196, "bond_order": 0.43}]}, {"point": "the products' complex", "molecules": "GeSiH₆O₃ + SiH₄ + 4 H₂O", "free_energy_at_25_C_kJ_per_mol": {"ωB97M-V": -13.6, "PBE0-D3(BJ)": 0.1, "r²SCAN-D4": -13.6, "LC-ωPBE-D3(BJ)": -7.3, "ωB97M-V in C-PCM": -11.7}, "energy_without_thermal_terms_by_ωB97M-V_kJ_per_mol": -59.4, "centre": "Ge2", "centre's_charge": 1.31, "centre's_neighbours": [{"atoms": "Ge2–Si5", "group": "SiH₄, which leaves", "length_ang": 4.223, "bond_order": 0, "charge": 0.57}, {"atoms": "Ge2–O1", "group": "OH", "length_ang": 1.801, "bond_order": 0.76, "charge": -0.88, "hydrogen_bonds_accepted": 0}, {"atoms": "Ge2–O3", "group": "OH", "length_ang": 1.807, "bond_order": 0.75, "charge": -0.86, "hydrogen_bonds_accepted": 1}, {"atoms": "Ge2–Si4", "group": "SiH₃", "length_ang": 2.395, "bond_order": 0.91, "charge": 0.41}, {"atoms": "Ge2–O10", "group": "OH", "length_ang": 1.799, "bond_order": 0.75, "charge": -0.84, "hydrogen_bonds_accepted": 1}], "imaginary_modes_counted_as_real_per_cm": ["4i"]}], "barrier": {"at_25_C_kJ_per_mol": {"ωB97M-V": 157.3, "PBE0-D3(BJ)": 144.8, "r²SCAN-D4": 140.2, "LC-ωPBE-D3(BJ)": 163.7, "ωB97M-V in C-PCM": 162.9}, "range_over_the_methods_kJ_per_mol": 23.5, "that_range_as_percent_of_ωB97M-V's_barrier": 15, "by_ωB97M-V_it_runs": "from the separate reactants to saddle 3", "its_parts_by_ωB97M-V_kJ_per_mol": {"energy_in_a_vacuum": 110.7, "the_continuum": 2.0, "zero_point_energy": -9.5, "thermal_enthalpy": -4.5, "minus_T_times_entropy": 58.6}, "the_same_rise_by_the_structures'_B3LYP-D4_kJ_per_mol": 152.3}, "rates": [{"celsius": 25, "barrier_by_ωB97M-V_kJ_per_mol": 157.3, "log10_of_the_rate_per_second_in_pure_water": {"ωB97M-V": -14.8, "PBE0-D3(BJ)": -12.6, "r²SCAN-D4": -11.8, "LC-ωPBE-D3(BJ)": -15.9, "ωB97M-V in C-PCM": -15.8}}, {"celsius": 80, "barrier_by_ωB97M-V_kJ_per_mol": 168.5, "log10_of_the_rate_per_second_in_pure_water": {"ωB97M-V": -12.0, "PBE0-D3(BJ)": -10.2, "r²SCAN-D4": -9.5, "LC-ωPBE-D3(BJ)": -13.0, "ωB97M-V in C-PCM": -12.9}}, {"celsius": 160, "barrier_by_ωB97M-V_kJ_per_mol": 185.0, "log10_of_the_rate_per_second_in_pure_water": {"ωB97M-V": -9.4, "PBE0-D3(BJ)": -7.8, "r²SCAN-D4": -7.2, "LC-ωPBE-D3(BJ)": -10.1, "ωB97M-V in C-PCM": -10.0}}], "another_path": {"mechanism": "direct: no adduct of the new group was found to lie on the path", "points": ["the reactants' complex", {"point": "saddle 4", "what": "Between the two ends of its descents, Ge2–O9 forms, Ge2–Si5 breaks and H24 moves from O9 to O8.", "unstable_mode_per_cm": "66i", "that_mode_mostly_changes": ["Ge2–Si5"], "free_energy_at_25_C_kJ_per_mol": {"ωB97M-V": 152.5, "PBE0-D3(BJ)": 145.2, "r²SCAN-D4": 140.1, "LC-ωPBE-D3(BJ)": 163.1, "ωB97M-V in C-PCM": 158.6}, "energy_without_thermal_terms_by_ωB97M-V_kJ_per_mol": 96.6, "centre": "Ge2", "centre's_charge": 1.29, "centre's_neighbours": [{"atoms": "Ge2–Si5", "group": "SiH₃, which leaves", "length_ang": 3.607, "bond_order": 0.09, "charge": -0.29}, {"atoms": "Ge2–O1", "group": "OH", "length_ang": 1.819, "bond_order": 0.71, "charge": -0.84, "hydrogen_bonds_accepted": 1, "angle_from_the_leaving_atom": 86}, {"atoms": "Ge2–O3", "group": "OH", "length_ang": 1.809, "bond_order": 0.73, "charge": -0.83, "hydrogen_bonds_accepted": 1, "angle_from_the_leaving_atom": 164}, {"atoms": "Ge2–Si4", "group": "SiH₃", "length_ang": 2.389, "bond_order": 0.91, "charge": 0.43, "angle_from_the_leaving_atom": 73}, {"atoms": "Ge2–O9", "group": "OH", "length_ang": 1.817, "bond_order": 0.71, "charge": -0.82, "hydrogen_bonds_accepted": 1, "angle_from_the_leaving_atom": 67}], "other_changing_bonds": [{"atoms": "O8–H24", "length_ang": 1.026, "bond_order": 0.65}, {"atoms": "O9–H24", "length_ang": 1.547, "bond_order": 0.18}]}, "intermediate 2", "saddle 3", "the products' complex"], "barrier_at_25_C_kJ_per_mol": {"ωB97M-V": 157.3, "PBE0-D3(BJ)": 145.2, "r²SCAN-D4": 140.1, "LC-ωPBE-D3(BJ)": 163.7, "ωB97M-V in C-PCM": 162.9}}, "net_reaction": {"about": "That bond's reaction with the neutral reagent, between separate molecules in the continuum with no explicit water, each at 1 mol/L but for water, which is pure. Against eight measured equilibria, ωB97M-V's net reactions are 28 kJ/mol (109%) too favourable for the four in which HF replaces a borate's OH, and 6 (47%) off on average for the rest.", "smiles": "O + [OH][Ge]([OH])([SiH3])[SiH3] >> [OH][Ge]([OH])([OH])[SiH3] + [SiH4]", "free_energy_at_25_C_kJ_per_mol": {"ωB97M-V": -41.9, "PBE0-D3(BJ)": -27.2, "r²SCAN-D4": -40.2, "LC-ωPBE-D3(BJ)": -33.3, "CCSD(T)": -37.3, "ωB97M-V in C-PCM": -43.0}, "energy_without_thermal_terms_by_ωB97M-V_kJ_per_mol": -25.1}, "other_saddles_or_held_points": {"about": "These are the structures' own B3LYP-D4 energies, with no thermal terms, above the reactants' complex. None is on the paths above.", "list": [{"between": ["the reactants' complex", "an adduct"], "is_a_saddle": true, "energy_kJ_per_mol": 99.3, "changing_bonds_ang": ["O–H 1.19", "Ge–O 2.40", "O–H 1.05", "O–H 1.49", "O–H 1.24"]}, {"between": ["an adduct", "a side reaction's product"], "is_a_saddle": true, "energy_kJ_per_mol": 99.7, "changing_bonds_ang": ["O–H 1.43", "Ge–O 2.93", "O–H 1.08", "O–H 1.22", "O–H 1.21"]}, {"between": ["intermediate 2", "an intermediate with the bond broken and a new group on the centre"], "is_a_saddle": true, "energy_kJ_per_mol": 163.1, "changing_bonds_ang": ["O–H 1.23", "O–H 1.19"]}, {"between": ["the reactants' complex", "an intermediate with the bond broken and a new group on the centre"], "is_a_saddle": true, "energy_kJ_per_mol": 168.5, "changing_bonds_ang": ["Ge–Si 3.62"]}]}, "starts_in_the_search": 8547, "series": ["Ge–SiH₃, with OH or SiH₃ on the centre, in which what changes is the number of SiH₃ groups on the centre", "Ge(SiH₃)–SiH₃, with H or OH on the centre, in which what changes is the number of OH groups on the centre", "Ge(SiH₃)–SiH₃, with OH or F on the centre, in which what changes is the number of F groups on the centre", "M(OH)₂ with two M′H₃ groups, one of which leaves, in which what changes is the elements M and M′", "Ge(SiH₃)(OH)₂–SiH₃ with each etchant"], "structures_ang": {"the separate cluster": ["O -0.869 -1.745 0.795", "Ge -0.064 -0.153 0.389", "O 0.074 0.758 1.970", "Si 2.197 -0.765 -0.128", "Si -1.464 1.079 -1.136", "H -1.830 -1.659 0.901", "H -0.764 1.171 2.234", "H 2.761 -1.532 1.010", "H 2.994 0.466 -0.354", "H 2.204 -1.599 -1.355", "H -0.835 2.392 -1.423", "H -1.609 0.303 -2.392", "H -2.795 1.282 -0.510"], "the reactants' complex": ["O -0.031 -1.437 -0.411", "Ge -0.366 -0.664 1.215", "O -0.127 1.135 0.969", "Si 1.381 -1.536 2.614", "Si -2.704 -0.848 1.738", "O -1.996 -0.638 -2.149", "O 2.528 1.567 0.437", "O 2.177 -0.328 -1.501", "O -1.323 1.885 -1.333", "O 0.919 1.681 -3.044", "H -0.752 -1.235 -1.060", "H 0.831 1.355 0.842", "H 2.670 -1.453 1.883", "H 1.079 -2.952 2.942", "H 1.453 -0.738 3.862", "H -2.929 -0.390 3.132", "H -3.477 0.000 0.798", "H -3.122 -2.266 1.604", "H -2.887 -0.891 -1.865", "H -1.903 0.313 -1.896", "H 2.559 0.856 -0.248", "H 3.114 1.264 1.147", "H 2.807 -0.991 -1.820", "H 1.402 -0.829 -1.131", "H -0.923 1.695 -0.443", "H -1.903 2.651 -1.216", "H 0.123 1.827 -2.490", "H 1.403 0.967 -2.577"], "saddle 1": ["O 0.686 -0.382 -1.426", "Ge 0.364 -1.168 0.240", "O 2.119 -0.508 0.885", "Si 0.906 -3.504 0.332", "Si -0.796 0.039 1.961", "O 2.260 2.139 0.729", "O -1.525 -1.627 -0.507", "O -2.868 0.313 -1.249", "O -0.930 1.612 -1.863", "O -0.119 3.252 0.052", "H 1.600 -0.056 -1.433", "H 2.868 -0.929 0.436", "H 0.342 -4.093 1.576", "H 0.321 -4.223 -0.832", "H 2.378 -3.721 0.337", "H 0.127 0.843 2.801", "H -1.476 -0.954 2.837", "H -1.832 0.935 1.393", "H 2.233 1.136 0.798", "H 2.564 2.443 1.597", "H 0.083 4.143 -0.272", "H -1.480 -2.249 -1.249", "H -2.329 -0.576 -0.935", "H -3.377 0.077 -2.041", "H -0.687 2.280 -1.152", "H -1.940 1.044 -1.577", "H -0.248 0.870 -1.758", "H 0.758 2.865 0.321"], "intermediate 1": ["O 1.134 0.316 -1.200", "Ge 0.508 -1.131 -0.167", "O 1.848 -0.614 1.242", "Si 1.598 -3.215 -0.651", "Si -1.290 -0.791 1.387", "O 1.481 1.860 2.080", "O -0.896 -1.394 -1.582", "O -2.464 0.617 -2.109", "O -0.557 2.169 -1.434", "O -0.648 3.056 0.976", "H 1.915 0.691 -0.760", "H 2.766 -0.738 0.955", "H 3.057 -3.134 -0.375", "H 1.022 -4.283 0.210", "H 1.401 -3.609 -2.072", "H -2.073 -2.052 1.493", "H -2.207 0.275 0.909", "H -0.811 -0.428 2.745", "H 1.446 1.819 3.047", "H 1.637 0.910 1.778", "H -1.447 2.772 1.447", "H -0.517 -1.674 -2.429", "H -3.211 0.591 -1.491", "H -1.910 -0.213 -1.906", "H -1.410 1.644 -1.680", "H 0.177 1.426 -1.362", "H -0.660 2.538 -0.481", "H 0.111 2.592 1.431"], "saddle 2": ["O -1.461 -0.210 0.201", "Ge 0.057 -1.181 0.351", "O 0.226 -1.651 -1.391", "Si 0.059 -3.007 1.892", "Si -1.041 0.124 3.514", "O 2.421 1.552 -1.431", "O -0.258 -0.284 -3.659", "O -1.521 2.239 -0.944", "O 1.463 -0.040 0.528", "O 0.280 2.041 -2.739", "H -1.674 -0.016 1.156", "H 0.878 -2.355 -1.534", "H 0.785 -2.586 3.108", "H -1.351 -3.350 2.178", "H 0.750 -4.159 1.256", "H -1.371 -0.828 4.656", "H -1.734 1.363 4.074", "H 0.376 0.481 3.955", "H 2.817 2.338 -1.022", "H -1.306 2.880 -0.248", "H -0.132 -0.827 -2.836", "H -1.191 -0.386 -3.901", "H 2.103 0.988 -0.677", "H -0.442 2.186 -2.014", "H 1.543 0.313 1.429", "H -1.489 1.347 -0.503", "H 0.048 1.134 -3.170", "H 1.164 1.894 -2.230"], "intermediate 2": ["O -2.629 0.855 0.880", "Ge -1.459 0.452 -0.441", "O -0.126 1.677 -0.297", "Si -2.344 0.188 -2.654", "Si 1.104 -2.271 -2.078", "O 2.460 0.781 -0.513", "O -0.725 -1.017 0.285", "O 0.354 -0.671 2.575", "O 2.709 0.178 2.096", "O -1.297 1.183 3.266", "H -3.256 1.553 0.629", "H -0.291 2.482 -0.815", "H -2.941 -1.164 -2.728", "H -3.365 1.240 -2.870", "H -1.211 0.337 -3.593", "H 1.793 -3.628 -2.002", "H 2.372 -1.437 -2.291", "H 0.682 -2.334 -3.540", "H 1.532 1.118 -0.485", "H 2.410 -0.015 -1.076", "H -0.906 2.071 3.301", "H -0.154 -1.502 -0.423", "H 1.317 -0.327 2.418", "H -0.042 -0.873 1.646", "H -1.842 1.170 2.440", "H 3.378 -0.511 2.228", "H 2.699 0.365 1.116", "H -0.223 0.098 2.928"], "saddle 3": ["O -0.042 -1.345 1.116", "Ge 1.409 -0.775 0.179", "O 2.004 0.565 1.270", "Si 3.058 -2.491 -0.129", "Si -1.812 -1.192 -2.564", "O -1.523 2.303 0.912", "O 0.730 -0.045 -1.276", "O -2.419 -0.095 0.909", "O -0.109 2.454 -1.193", "O 0.368 2.205 2.641", "H 0.180 -1.812 1.937", "H 2.859 0.936 0.996", "H 3.387 -3.079 1.190", "H 2.481 -3.515 -1.033", "H 4.259 -1.873 -0.740", "H -1.953 -2.673 -2.842", "H -2.283 -0.615 -3.882", "H -3.063 -0.968 -1.727", "H -0.810 2.286 1.654", "H -0.993 2.404 0.026", "H 0.120 1.763 3.468", "H -0.233 -0.551 -1.774", "H -1.934 1.356 0.894", "H -1.570 -0.600 1.016", "H -2.736 -0.339 0.020", "H -0.622 2.594 -2.004", "H 0.245 1.513 -1.254", "H 1.003 1.589 2.188"], "the products' complex": ["O 0.086 -0.728 -2.528", "Ge 0.637 -0.426 -0.841", "O 0.906 -2.018 -0.031", "Si 2.616 0.886 -0.528", "Si -0.600 3.605 -0.599", "O -2.988 -1.475 -0.369", "O -1.283 -3.612 -0.306", "O -0.502 0.788 2.426", "O 1.059 -1.457 2.665", "O -0.897 0.270 -0.209", "H 0.799 -1.055 -3.099", "H 0.132 -2.634 -0.144", "H 2.536 2.082 -1.396", "H 3.776 0.042 -0.899", "H 2.680 1.268 0.901", "H -0.425 5.071 -0.757", "H -1.989 3.327 -0.162", "H -0.332 2.943 -1.897", "H -3.447 -1.325 -1.209", "H -2.274 -0.788 -0.338", "H -1.289 -4.072 -1.160", "H -1.972 -2.904 -0.388", "H 0.053 1.579 2.501", "H 0.110 0.026 2.592", "H 1.066 -1.727 1.714", "H 1.989 -1.299 2.889", "H -0.804 0.517 0.750", "H 0.357 3.115 0.422"], "saddle 4": ["O 1.895 -0.408 0.865", "Ge 0.244 -1.062 0.470", "O 0.476 -1.450 -1.281", "Si -0.534 -2.851 1.849", "Si -0.834 0.426 3.574", "O 2.587 1.733 -0.669", "O -1.234 -0.715 -3.277", "O 0.125 2.310 -1.092", "O -0.876 0.350 0.235", "O -0.519 1.866 -3.516", "H 2.003 -0.209 1.810", "H 0.884 -2.319 -1.424", "H 0.109 -2.726 3.174", "H -2.006 -2.730 1.929", "H -0.152 -4.135 1.206", "H 0.524 0.259 4.247", "H -1.648 -0.421 4.544", "H -1.177 1.793 4.157", "H 2.433 0.925 -0.112", "H -0.136 2.168 -2.083", "H -0.661 -1.015 -2.528", "H -2.143 -0.825 -2.959", "H 3.058 1.418 -1.456", "H -0.322 1.559 -0.555", "H -1.107 0.597 1.177", "H 1.133 2.135 -0.994", "H -0.847 0.925 -3.487", "H -1.275 2.402 -3.804"]}, "run_times": ["search by a learned potential (OrbMol-v2) plus a model of solvation (28 atoms): 886 s on 32 vCPUs (AMD EPYC).", "convergence of saddles, with the descents to their ends, by B3LYP-D4 in C-PCM water, in PySCF, 9 runs (28 atoms): 93 to 1,180 s each on 8 vCPUs (AMD EPYC, Intel Xeon).", "relaxation of the lowest candidates by B3LYP-D4 in C-PCM water, in PySCF, 4 runs (28 atoms): 409 to 689 s each on 8 vCPUs (AMD EPYC, Intel Xeon).", "vibrations by B3LYP-D4 in C-PCM water, in PySCF, 8 runs (28 atoms): 483 to 689 s each on 32 vCPUs (AMD EPYC, Intel Xeon).", "def2-TZVPD single points in PySCF, in four functionals in SMD water, and in ωB97M-V also in C-PCM and a vacuum, 15 runs (3 to 28 atoms): 18 to 1,685 s each on 4 vCPUs (AMD EPYC, Intel Xeon).", "search by a learned potential (OrbMol-v2) plus a model of solvation, 3 runs (11 to 15 atoms): 35 to 538 s each on 16 vCPUs (AMD EPYC).", "relaxation of the lowest candidates by B3LYP-D4 in C-PCM water, in PySCF, 5 runs (3 to 15 atoms): 15 to 165 s each on 4 vCPUs (AMD EPYC).", "vibrations by B3LYP-D4 in C-PCM water, in PySCF (13 atoms): 110 s on 16 vCPUs (Intel Xeon).", "vibrations by B3LYP-D4 in C-PCM water, in PySCF, 4 runs (3 to 15 atoms): 7 to 242 s each on 4 vCPUs (AMD EPYC).", "search by a learned potential (OrbMol-v2) plus a model of solvation, 2 runs (3 to 5 atoms): 10 to 16 s each on 4 vCPUs (AMD EPYC)."]}